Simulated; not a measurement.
{"material": "amorphous SiO₂/largely crystalline HfO₂ with an oxide layer of 75% Y and 25% Ti", "family": "dipole layers between amorphous silica and largely crystalline hafnia", "design": {"dopant": "Ti", "codopant": "Y", "share": 75}, "added_cations_1e14_per_cm2": {"Ti": 1.81, "Y": 5.44}, "method": "Learned potentials made this structure. NEP89 quenched the two films, and PET-MAD relaxed them, and then, with every mass set to 25 u, melted the middle of the stack at 5000 K, held it at 3200 K for 4.5 ps, cooled it to 1400 K in 9 ps and then to 100 K, and relaxed it. r²SCAN at 500 eV (PAW, Γ point, dipole correction) then relaxed it for up to 12 steps, towards 0.12 eV/Å. Atoms tagged 0 stayed where the potentials put them, and those tagged 2 moved as one body. The undoped stacks' and crystalline oxides' values were calculated beforehand in the DFT code, with the same PAW files. A threshold shift is the vacuum step of a blank, which is the same stack with a layer of HfO₂, less this stack's.", "check_against_measurements": "This method missed its check: for six elements, differences between mean shifts were 0.32 V off, where 0.25 was allowed and predicting no change gives 0.44. That supports a large change's direction, and not its size. The other quantities are unchecked. Measured with Ti alone, in other stacks: about +0.25 V for 1 nm of its oxide (Maeng et al., Applied Physics Letters 96, 082905, 2010). Measured with Y alone, in other stacks: −0.14 V for 0.1 nm of its oxide, and −0.22 V for 0.7 nm (Zheng et al., IEEE Transactions on Electron Devices, 2022).", "limits": "There is no silicon channel, gate metal or fixed charge, and the layer was put at the interface by hand. The potentials have no explicit long-range electrostatics. PET-MAD's energies favour large dipoles more than r²SCAN's do, so it probably exaggerates differences between layers. The slab's free faces can set its gap. The melt's height is fixed by an assumed volume for each oxide, which the added thickness mostly repeats.", "note": "This is one small glass. Its step scatters from glass to glass by 0.6 to 1.2 V, depending on the layer, so only the mean of many is a prediction. A state's shares are as the DFT code divides it among the atoms, and another division would give other shares.", "zero_of_the_shifts": "The blank only adds HfO₂ to HfO₂, which should shift nothing, yet its vacuum step lies 0.26 ± 0.05 V from that of the stack with no layer, for an unknown cause. So the zero of these shifts is unsure by about that much, and those from the blank were mostly more negative than the measured ones. This layer's mean shift is negative from the blank and positive from the stack with no layer, so the calculation doesn't show which way it moves a threshold.", "threshold_shift_of_all_cells_V": {"mean": -0.217, "standard_error": 0.07, "cells": 128, "mean_from_the_stack_with_no_layer": 0.047}, "r2SCAN": {"vacuum_step_hafnia_less_silica_eV": -2.322, "slab_gap_eV": 3.493, "highest_filled_state_shares": {"Si": 0.02, "O": 0.95, "Hf": 0.0, "Y": 0.02, "Ti": 0.0}, "lowest_empty_state_shares": {"Si": 0.0, "O": 0.2, "Hf": 0.05, "Y": 0.01, "Ti": 0.74}, "threshold_shift_V": 0.347, "largest_force_left_eV_per_angstrom": 0.131, "dopants": {"Ti": {"effective_coordination_number": 4.3, "oxygen_bond_angstrom": 1.88, "share_of_its_oxygens_on_Si": 0.7, "share_of_its_oxygens_on_Hf": 0.3}, "Y": {"effective_coordination_number": 5.55, "oxygen_bond_angstrom": 2.282, "share_of_its_oxygens_on_Si": 0.5, "share_of_its_oxygens_on_Hf": 0.54}}, "Si_O_Si_bridges": 39, "oxygens_on_one_Si": 18, "O_O_bonds": 0}, "structure_from_the_learned_potentials": {"cell_angstrom": [10.5, 10.5, 29.0], "elements": "Si Si O O O Si O Si Si O O Si O O Si O O O O O O Si O O Si Si Si Si O O O Si O O O O Si O Si O O O O O Si O O O Si O O Si O Si O O Si O O O Si O Si O O O O O Si O Si O O O O Hf O Hf O Hf O O Hf O Hf Hf O O Hf O O O Hf O Hf O Hf O O O Hf O Hf O Hf Hf O Hf O O O O O O O O O O O O Hf O O O O Hf Hf O O Hf O O O Hf Hf Hf O Hf O O Hf O O O Y O Y O Y Y O O O O O O O O O Y O Ti Y O Ti", "tags": "011011000100011110110110101111011001110111111100100100111010000011000100212111112222122221121212211111221112212111212121221212121222212221112211111111111111111111111", "positions_angstrom": [[5.265, 9.789, 6.164], [7.494, 5.786, 9.162], [8.195, 8.779, 15.969], [4.364, 3.748, 6.569], [8.455, 5.114, 10.278], [1.238, 8.518, 15.287], [2.082, 4.79, 7.219], [4.171, 7.804, 8.177], [0.012, 1.104, 6.891], [8.654, 7.09, 12.235], [4.382, 6.175, 7.897], [0.307, 8.926, 5.899], [2.952, 1.602, 7.374], [6.343, 0.3, 15.747], [9.81, 7.421, 11.125], [7.26, 7.008, 17.864], [8.487, 6.161, 14.911], [5.263, 8.869, 7.541], [0.368, 2.228, 13.718], [9.288, 8.194, 9.784], [6.665, 4.502, 8.689], [6.188, 8.811, 13.226], [1.781, 2.928, 9.106], [0.81, 10.486, 6.002], [1.929, 7.91, 12.375], [8.231, 9.89, 6.136], [0.7, 3.612, 12.838], [7.872, 6.283, 13.412], [2.534, 8.893, 16.262], [6.014, 8.756, 11.627], [0.596, 0.721, 8.389], [6.305, 3.667, 12.563], [5.581, 9.831, 20.246], [3.448, 6.298, 5.528], [4.139, 8.991, 5.238], [7.386, 4.843, 12.874], [2.572, 0.232, 11.429], [4.23, 4.307, 10.095], [2.056, 1.378, 8.707], [0.421, 10.117, 17.949], [0.182, 6.153, 10.66], [2.803, 9.14, 11.819], [6.595, 6.955, 9.806], [6.378, 3.182, 10.995], [10.022, 4.729, 10.263], [3.598, 1.108, 12.288], [1.498, 8.148, 5.108], [10.365, 4.466, 8.696], [7.735, 10.11, 15.223], [6.758, 9.815, 5.477], [2.825, 8.132, 7.319], [5.623, 3.579, 9.587], [8.307, 6.558, 7.988], [2.994, 7.885, 5.711], [2.826, 0.5, 9.813], [1.012, 0.546, 11.684], [5.417, 7.534, 10.741], [8.932, 0.849, 6.528], [10.414, 3.607, 11.364], [9.318, 9.075, 5.21], [3.603, 5.219, 6.789], [0.397, 2.699, 6.78], [4.455, 2.186, 7.175], [5.073, 0.924, 6.338], [4.943, 6.373, 11.718], [4.219, 8.025, 9.756], [5.297, 2.321, 8.574], [10.45, 8.149, 7.318], [1.056, 3.74, 7.889], [2.408, 6.482, 11.82], [9.045, 8.014, 8.147], [8.076, 9.159, 7.569], [2.121, 5.731, 23.832], [5.352, 8.171, 16.515], [9.117, 5.731, 23.829], [5.679, 8.477, 18.501], [9.354, 3.324, 16.383], [3.99, 5.928, 19.814], [3.874, 4.805, 18.14], [7.46, 0.661, 19.652], [9.11, 2.921, 23.888], [2.116, 0.48, 23.838], [0.368, 1.772, 23.466], [0.372, 0.519, 21.883], [9.103, 3.246, 18.464], [9.123, 9.61, 22.369], [9.122, 0.482, 23.84], [0.367, 3.245, 22.08], [3.869, 7.02, 23.464], [5.753, 1.842, 19.695], [5.764, 7.06, 19.956], [5.618, 8.17, 23.892], [7.371, 5.842, 19.672], [5.614, 0.48, 23.825], [2.178, 8.934, 18.267], [7.376, 0.513, 21.882], [2.12, 4.358, 22.361], [1.705, 3.566, 16.21], [3.611, 7.66, 18.893], [0.587, 2.237, 18.404], [5.38, 3.364, 18.344], [8.989, 7.059, 19.717], [9.114, 4.356, 22.363], [7.355, 5.767, 21.882], [0.186, 5.992, 19.819], [4.069, 0.696, 19.764], [7.792, 1.776, 17.934], [5.612, 4.36, 22.365], [2.121, 2.923, 23.889], [7.291, 4.296, 18.335], [2.119, 8.173, 23.89], [3.097, 0.955, 15.403], [7.319, 9.634, 18.393], [4.127, 10.082, 18.039], [7.373, 8.491, 22.079], [0.225, 4.892, 18.124], [5.614, 5.728, 23.843], [9.222, 9.85, 20.152], [3.857, 0.511, 21.877], [0.327, 7.516, 16.185], [5.62, 9.602, 22.361], [5.611, 2.921, 23.889], [5.284, 2.682, 16.58], [3.87, 8.487, 22.072], [8.821, 0.837, 15.13], [3.864, 1.771, 23.458], [2.048, 3.733, 18.127], [3.866, 3.235, 22.064], [2.092, 4.905, 20.121], [7.368, 7.02, 23.466], [0.372, 8.491, 22.069], [0.373, 5.768, 21.877], [7.361, 3.241, 22.07], [0.216, 0.641, 19.734], [0.372, 7.024, 23.46], [2.12, 9.609, 22.363], [3.873, 5.764, 21.88], [4.394, 10.01, 15.8], [4.776, 4.187, 12.874], [0.908, 7.617, 18.97], [7.364, 1.774, 23.46], [9.124, 8.171, 23.892], [5.539, 4.586, 20.235], [9.116, 4.56, 20.216], [0.565, 1.598, 15.901], [7.527, 9.742, 13.579], [3.785, 2.401, 13.878], [2.158, 10.178, 20.047], [10.036, 0.194, 13.051], [10.412, 5.251, 15.715], [0.344, 8.352, 11.985], [1.883, 7.782, 13.996], [6.593, 7.302, 13.825], [6.158, 5.321, 15.952], [3.356, 2.35, 18.879], [4.891, 9.316, 14.005], [0.558, 9.922, 14.808], [0.184, 4.859, 13.693], [2.323, 3.744, 12.605], [9.21, 8.501, 17.965], [9.129, 1.883, 20.04], [3.614, 5.074, 11.672], [7.257, 2.532, 15.733], [6.396, 2.49, 13.66], [6.765, 6.866, 15.989]]}, "structure_after_r2SCAN": {"cell_angstrom": [10.5, 10.5, 29.0], "elements": "Si Si O O O Si O Si Si O O Si O O Si O O O O O O Si O O Si Si Si Si O O O Si O O O O Si O Si O O O O O Si O O O Si O O Si O Si O O Si O O O Si O Si O O O O O Si O Si O O O O Hf O Hf O Hf O O Hf O Hf Hf O O Hf O O O Hf O Hf O Hf O O O Hf O Hf O Hf Hf O Hf O O O O O O O O O O O O Hf O O O O Hf Hf O O Hf O O O Hf Hf Hf O Hf O O Hf O O O Y O Y O Y Y O O O O O O O O O Y O Ti Y O Ti", "tags": "011011000100011110110110101111011001110111111100100100111010000011000100212111112222122221121212211111221112212111212121221212121222212221112211111111111111111111111", "positions_angstrom": [[5.265, 9.789, 6.164], [7.485, 5.792, 9.147], [8.298, 8.949, 15.745], [4.364, 3.748, 6.569], [8.453, 5.161, 10.276], [1.417, 8.724, 15.117], [2.082, 4.79, 7.219], [4.171, 7.804, 8.177], [0.012, 1.104, 6.891], [8.726, 7.25, 12.218], [4.382, 6.175, 7.897], [0.307, 8.926, 5.899], [2.952, 1.602, 7.374], [6.519, 0.538, 15.566], [9.879, 7.493, 11.09], [7.5, 7.419, 17.675], [8.423, 6.264, 14.842], [5.263, 8.869, 7.541], [0.603, 2.399, 13.626], [9.305, 8.23, 9.762], [6.665, 4.502, 8.689], [6.279, 9.018, 13.075], [1.784, 2.931, 9.102], [0.81, 10.486, 6.002], [2.023, 8.026, 12.263], [8.231, 9.89, 6.136], [0.708, 3.784, 12.719], [7.858, 6.451, 13.323], [2.732, 9.095, 16.071], [6.093, 8.863, 11.491], [0.596, 0.721, 8.389], [6.43, 3.73, 12.468], [5.86, 10.357, 19.976], [3.448, 6.298, 5.528], [4.139, 8.991, 5.238], [7.31, 5.085, 12.721], [2.614, 0.396, 11.419], [4.281, 4.382, 10.08], [2.056, 1.378, 8.707], [0.671, 10.55, 17.646], [0.197, 6.182, 10.648], [2.878, 9.316, 11.835], [6.581, 6.963, 9.768], [6.428, 3.196, 10.925], [10.012, 4.778, 10.232], [3.49, 1.341, 12.367], [1.498, 8.148, 5.108], [10.365, 4.466, 8.696], [7.864, 10.294, 15.023], [6.758, 9.815, 5.477], [2.825, 8.132, 7.319], [5.632, 3.584, 9.561], [8.307, 6.558, 7.988], [2.994, 7.885, 5.711], [2.921, 0.579, 9.807], [1.028, 0.675, 11.514], [5.447, 7.593, 10.711], [8.932, 0.849, 6.528], [10.409, 3.617, 11.291], [9.318, 9.075, 5.21], [3.603, 5.219, 6.789], [0.397, 2.699, 6.78], [4.455, 2.186, 7.175], [5.073, 0.924, 6.338], [5.026, 6.481, 11.781], [4.211, 8.034, 9.757], [5.297, 2.321, 8.574], [10.45, 8.149, 7.318], [1.056, 3.74, 7.889], [2.511, 6.636, 11.635], [9.045, 8.014, 8.147], [8.076, 9.159, 7.569], [2.396, 6.237, 23.541], [5.51, 8.518, 16.373], [9.391, 6.237, 23.537], [5.922, 8.931, 18.334], [9.63, 3.626, 16.129], [4.22, 6.365, 19.531], [3.984, 5.327, 17.81], [7.72, 1.108, 19.356], [9.384, 3.428, 23.597], [2.39, 0.986, 23.547], [0.642, 2.278, 23.175], [0.646, 1.025, 21.591], [9.4, 3.636, 18.206], [9.398, 10.116, 22.077], [9.396, 0.988, 23.548], [0.642, 3.751, 21.788], [4.143, 7.527, 23.173], [6.06, 2.335, 19.176], [6.029, 7.497, 19.734], [5.893, 8.677, 23.6], [7.633, 6.242, 19.406], [5.889, 0.986, 23.533], [2.437, 9.384, 18.069], [7.651, 1.02, 21.59], [2.394, 4.864, 22.069], [2.031, 3.818, 15.844], [3.86, 8.156, 18.762], [0.877, 2.644, 18.154], [5.602, 3.998, 17.815], [9.264, 7.462, 19.433], [9.389, 4.862, 22.071], [7.629, 6.273, 21.591], [0.472, 6.403, 19.522], [4.377, 1.253, 19.438], [8.259, 2.051, 17.641], [5.886, 4.867, 22.073], [2.396, 3.429, 23.598], [7.614, 4.646, 18.097], [2.393, 8.679, 23.599], [3.119, 1.188, 15.418], [7.58, 10.031, 18.145], [4.373, 10.512, 17.801], [7.648, 8.997, 21.788], [0.494, 5.288, 17.81], [5.889, 6.235, 23.551], [9.491, 10.288, 19.88], [4.131, 1.018, 21.586], [0.414, 7.819, 16.015], [5.894, 10.108, 22.07], [5.886, 3.427, 23.598], [5.549, 3.012, 16.204], [4.144, 8.993, 21.78], [9.023, 0.951, 14.977], [4.138, 2.278, 23.167], [2.289, 4.141, 17.745], [4.14, 3.741, 21.772], [2.349, 5.346, 19.88], [7.643, 7.526, 23.175], [0.646, 8.997, 21.778], [0.648, 6.274, 21.586], [7.636, 3.747, 21.778], [0.464, 1.082, 19.468], [0.646, 7.531, 23.169], [2.395, 10.115, 22.071], [4.148, 6.27, 21.589], [4.552, 10.314, 15.606], [4.866, 4.135, 12.83], [1.165, 8.068, 18.735], [7.639, 2.28, 23.169], [9.398, 8.677, 23.6], [5.773, 5.038, 19.898], [9.412, 5.004, 19.945], [0.766, 1.741, 15.806], [7.632, 9.933, 13.391], [3.482, 2.754, 13.921], [2.417, 10.687, 19.776], [10.106, 0.382, 12.904], [10.496, 5.589, 15.465], [0.445, 8.442, 11.879], [1.981, 7.822, 13.89], [6.639, 7.53, 13.758], [6.086, 5.69, 16.295], [3.64, 2.849, 18.516], [4.996, 9.583, 13.83], [0.782, 10.115, 14.576], [0.088, 5.038, 13.483], [2.314, 4.053, 12.499], [9.451, 8.88, 17.714], [9.397, 2.338, 19.823], [3.709, 5.191, 11.63], [7.598, 2.694, 15.496], [6.976, 2.613, 13.449], [6.836, 7.168, 15.92]]}, "run_times": ["melt and quench of 2 cells with the learned potential PET-MAD, 64 runs (165 atoms): 2,120 to 9,281 s each on 4 vCPUs (AMD EPYC, Intel Xeon).", "r²SCAN relaxation, 128 runs (165 atoms): 113 to 1,138 s each on 16 vCPUs (AMD EPYC, Intel Xeon).", "HSE06 single point, 4 runs (165 atoms): 720 to 931 s each on 16 vCPUs (Intel Xeon)."]}